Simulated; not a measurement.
{"formula": "YRh3Si2", "space_group": "P6/mmm", "property": "Seebeck coefficient against doping and temperature", "of": {"carriers": "holes"}, "method": {"name": "Boltzmann equation at a constant relaxation time, on r²SCAN's bands with spin–orbit coupling", "program": "The DFT code and BoltzTraP2 26.3.1", "known_error": "In our tests on six undoped semimetals at 300 K, it had the wrong sign in four, and missed the measured coefficients by 9 to 177 μV/K. In later tests with the DFT code on ScAs and WSi₂, whose bands overlap by over 1 eV, it had the right signs, and missed their small coefficients by up to 7 μV/K. Our only test on a doped crystal whose bands overlap by over 0.1 eV in r²SCAN was Cu₃SbSe₄, which is really a semiconductor, and there it missed measured coefficients by up to 340 μV/K."}, "notes": ["Each mass is that of one parabolic band with as many holes and the same conductivity or Seebeck coefficient. Those are of the holes alone, and count the undoped crystal's own among them.", "The values without an axis are for grains of all orientations side by side.", "While one sign of carrier conducts, the coefficient depends on how the relaxation time changes with energy, and not on its length. The second set of values has scattering in proportion to the density of states, which in doped crystals missed measurements by more, nearly always falling short, and sometimes had the wrong sign. Among undoped semimetals it had the measured sign in CoSi, NbP, NbAs, TaAs and ScAs, but on r²SCAN's bands not in Fe₂VAl.", "Doping only moves the Fermi level in the static crystal's bands, which is crude at 10²¹ per cm³. Phonon drag and polarons are left out, and whether the crystal can be so doped or so heated isn't calculated.", "The remaining notes are on the crystal's structure and ground state.", "A real form can lie above another if it is made at high pressure or temperature. DFT can also misrank two forms, as r²SCAN puts rutile above anatase, and hcp Co above bcc."], "caution": "Some of these results are doubtful; see the notes after them.", "values": {"net_doping_per_cm3": [1e+18, 1e+19, 1e+20, 1e+21], "seebeck_coefficient_microvolt_per_K": {"300 K": [-3, -3, -3, 0], "600 K": [-6, -5, -5, -2], "900 K": [-7, -7, -7, -4]}, "seebeck_coefficient_with_scattering_by_density_of_states_microvolt_per_K": {"300 K": [-2, -2, -2, -3], "600 K": [-3, -3, -4, -8], "900 K": [-8, -8, -8, -12]}, "seebeck_coefficient_by_axis_microvolt_per_K": {"a": {"300 K": [-7, -7, -6, -4], "600 K": [-14, -14, -13, -11], "900 K": [-21, -21, -21, -20]}, "c": {"300 K": [-2, -2, -2, 0], "600 K": [-3, -3, -3, 1], "900 K": [-3, -3, -3, 1]}}, "conductivity_over_relaxation_time_1e18_per_ohm_m_s": {"300 K": [530, 530, 520, 520], "600 K": [530, 530, 530, 530], "900 K": [540, 540, 540, 540]}, "conductivity_over_relaxation_time_by_axis_1e18_per_ohm_m_s": {"a": {"300 K": [170, 170, 170, 160], "600 K": [170, 170, 170, 160], "900 K": [170, 170, 170, 160]}, "c": {"300 K": [1200, 1200, 1200, 1200], "600 K": [1300, 1300, 1300, 1300], "900 K": [1300, 1300, 1300, 1300]}}, "undoped_seebeck_coefficient_microvolt_per_K": {"300 K": -3, "600 K": -6, "900 K": -7}, "undoped_seebeck_coefficient_with_scattering_by_density_of_states_microvolt_per_K": {"300 K": -2, "600 K": -3, "900 K": -8}, "undoped_seebeck_coefficient_by_axis_microvolt_per_K": {"a": {"300 K": -7, "600 K": -14, "900 K": -21}, "c": {"300 K": -2, "600 K": -3, "900 K": -3}}, "undoped_conductivity_over_relaxation_time_1e18_per_ohm_m_s": {"300 K": 530, "600 K": 530, "900 K": 540}, "undoped_conductivity_over_relaxation_time_by_axis_1e18_per_ohm_m_s": {"a": {"300 K": 170, "600 K": 170, "900 K": 170}, "c": {"300 K": 1200, "600 K": 1300, "900 K": 1300}}, "undoped_carriers_of_each_sign_per_cm3": {"300 K": 8.1e+21, "600 K": 8.1e+21, "900 K": 8.2e+21}, "fermi_level_below_the_valence_band_top_eV": {"300 K": [1.24, 1.24, 1.24, 1.3], "600 K": [1.24, 1.24, 1.24, 1.3], "900 K": [1.24, 1.24, 1.24, 1.3]}, "conductivity_mass_in_electron_masses": {"300 K": [0.96, 0.96, 0.95, 0.92], "600 K": [0.93, 0.93, 0.93, 0.9], "900 K": [0.91, 0.91, 0.91, 0.89]}, "seebeck_mass_in_electron_masses": {"300 K": [0.82, 0.83, 0.9, 1.5], "600 K": [0.92, 0.92, 0.96, 1.3], "900 K": [0.9, 0.9, 0.92, 1.1]}, "overlap_of_these_bands_eV": 2.42}, "structure": {"cell": {"a": 5.495, "c": 3.638}, "sites": [["Y", "1a", 0, 0, 0], ["Rh", "3g", 0.5, 0, 0.5], ["Si", "2c", "1/3", "2/3", 0]], "relaxed_in": "r²SCAN", "starting_structure": "a calculated one from the Materials Project"}, "ground_state": {"method": "r²SCAN", "program": "dft", "energy_above_hull_meV_per_atom": 48, "magnetic_order": "none"}, "notes_on_the_results": {"notes": ["The undoped crystal's own electrons and holes change the coefficient by 10 μV/K or more up to 10²¹ per cm³ at 300 K, up to 10²¹ at 600 K and up to 10²¹ at 900 K, and the second set's often at heavier doping and lower temperature too. Those values, of which some even have their sign reversed, hang on the overlap, and on giving electrons and holes the same relaxation time. HSE06 gives these bands no gap.", "The bands have an overlap of 2.42 eV, against an overlap of 2.41 eV without spin–orbit coupling. A narrow gap or an overlap can change much with the method, and these results with it.", "Within 0.3 eV of their top, the valence bands have maxima at a point near k = (0.33, 0.33, 0.18) (4 valleys). Here k is in the reciprocal axes of the conventional cell. Valleys with a barrier of under 15 meV between them count as one.", "BoltzTraP2 interpolated the bands from 790 k-points that symmetry leaves distinct, and misses further points in and around the overlap by about 11 meV.", "If the real crystal has a gap, even HSE06 may leave it too narrow or closed, since the structure was relaxed without one, which can move the bonds that set it.", "The undoped values hang on the overlap, and the coefficient above all on the assumption that electrons and holes have the same relaxation time.", "No doping that was calculated gives the coefficient the carriers' own sign, so they have no power factor.", "The remaining notes are on the crystal's structure and ground state.", "The crystal lies 48 meV per atom above another structure of this formula, one from the Materials Project in space group Imma."]}, "run_times": {"this_property": ["r²SCAN+SOC single point with band energies, 4 runs (6 atoms, 704 k-points): from 15 s (bands at 48 k-points) to 35 s (bands at 264 k-points) on 16 vCPUs, summing to 99 s.", "BoltzTraP2, band interpolation and Boltzmann transport (6 atoms, 12 bands, 790 irreducible k-points): 66 s on 4 vCPUs (AMD EPYC).", "BoltzTraP2, band interpolation and search for valleys (6 atoms, 12 bands, 790 irreducible k-points): 51 s on 4 vCPUs (AMD EPYC).", "Together these used 34 vCPU-minutes."]}}